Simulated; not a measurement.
{"formula": "Li3BN2", "space_group": "P2_1/c", "property": "Seebeck coefficient against doping and temperature", "of": {"carriers": "holes"}, "method": {"name": "Boltzmann equation at a constant relaxation time, on r²SCAN's bands with spin–orbit coupling", "program": "The DFT code and BoltzTraP2 26.3.1", "known_error": "In our only tests with gaps over 1 eV in r²SCAN, on three oxides and TiCoSb, whose gaps reach 2.2 eV, it fell short of all 14 measured coefficients, typically by a third."}, "notes": ["BoltzTraP2 interpolated the bands from 274 k-points that symmetry leaves distinct, and misses further points near the edges by about 2 meV.", "Each mass is that of one parabolic band with as many holes and the same conductivity or Seebeck coefficient.", "The values without an axis are for grains of all orientations side by side. In so low a symmetry the axes are the conductivity's principal ones, which are found anew at each doping and temperature.", "While one sign of carrier conducts, the coefficient depends on how the relaxation time changes with energy, and not on its length. The second set of values has scattering in proportion to the density of states, which in doped crystals missed measurements by more, nearly always falling short, and sometimes had the wrong sign.", "Doping only moves the Fermi level in the static crystal's bands, which is crude at 10²¹ per cm³. Phonon drag and polarons are left out, and whether the crystal can be so doped or so heated isn't calculated.", "The remaining notes are on the crystal's structure and ground state.", "The gap in r²SCAN is typically 20 to 30% too narrow, by our tests."], "caution": "Some of these results are doubtful; see the notes after them.", "structure": {"cell": {"a": 5.105, "b": 7.039, "c": 6.722, "beta": 112.85}, "sites": [["Li", "4e", 0.2428, 0.2078, 0.3136], ["Li", "4e", 0.2487, 0.5126, 0.1247], ["Li", "4e", 0.2503, 0.5167, 0.5012], ["B", "4e", 0.2851, 0.6803, 0.8239], ["N", "4e", 0.0652, 0.5618, 0.7813], ["N", "4e", 0.4938, 0.2032, 0.1338]], "relaxed_in": "r²SCAN", "starting_structure": "a calculated one from the Materials Project"}, "values": {"net_doping_per_cm3": [1e+18, 1e+19, 1e+20, 1e+21], "seebeck_coefficient_microvolt_per_K": {"300 K": [647, 449, 254, 84], "600 K": [730, 531, 334, 151], "900 K": [786, 588, 391, 203]}, "seebeck_coefficient_with_scattering_by_density_of_states_microvolt_per_K": {"300 K": [604, 406, 216, 55], "600 K": [680, 482, 285, 96], "900 K": [724, 526, 328, 135]}, "seebeck_coefficient_by_axis_microvolt_per_K": {"best conducting": {"300 K": [646, 448, 254, 85], "600 K": [730, 532, 335, 152], "900 K": [789, 591, 394, 208]}, "second": {"300 K": [644, 445, 249, 77], "600 K": [721, 523, 326, 140], "900 K": [772, 574, 376, 186]}, "third": {"300 K": [665, 467, 273, 99], "600 K": [757, 559, 362, 176], "900 K": [815, 617, 420, 230]}}, "conductivity_over_relaxation_time_1e18_per_ohm_m_s": {"300 K": [0.012, 0.12, 1.2, 11], "600 K": [0.011, 0.11, 1.1, 10], "900 K": [0.0095, 0.095, 0.95, 8.9]}, "conductivity_over_relaxation_time_by_axis_1e18_per_ohm_m_s": {"best conducting": {"300 K": [0.018, 0.18, 1.8, 18], "600 K": [0.017, 0.17, 1.7, 16], "900 K": [0.015, 0.15, 1.5, 14]}, "second": {"300 K": [0.014, 0.14, 1.4, 12], "600 K": [0.012, 0.12, 1.2, 11], "900 K": [0.01, 0.1, 1.0, 9.1]}, "third": {"300 K": [0.0031, 0.031, 0.32, 3.9], "600 K": [0.0036, 0.036, 0.36, 3.8], "900 K": [0.0036, 0.036, 0.36, 3.6]}}, "fermi_level_below_the_valence_band_top_eV": {"300 K": [-0.13, -0.07, 0.0, 0.11], "600 K": [-0.31, -0.19, -0.07, 0.08], "900 K": [-0.52, -0.35, -0.16, 0.04]}, "conductivity_mass_in_electron_masses": {"300 K": [2.4, 2.4, 2.4, 2.5], "600 K": [2.6, 2.6, 2.6, 2.8], "900 K": [3.0, 3.0, 3.0, 3.2]}, "seebeck_mass_in_electron_masses": {"300 K": [3.3, 3.3, 3.2, 2.9], "600 K": [3.1, 3.1, 3.1, 3.1], "900 K": [3.2, 3.2, 3.2, 3.3]}, "highest_power_factor_over_relaxation_time_1e10_W_per_m_K2_s": {"300 K": 9.7, "600 K": 23, "900 K": 37}, "doping_at_that_power_factor_per_cm3": {"300 K": 4e+20, "600 K": 1e+21, "900 K": 1e+21}, "seebeck_coefficient_at_that_power_factor_microvolt_per_K": {"300 K": 148, "600 K": 151, "900 K": 203}, "gap_of_these_bands_eV": 4.0}, "ground_state": {"method": "r²SCAN", "program": "dft", "energy_above_hull_meV_per_atom": 0, "magnetic_order": "none"}, "notes_on_the_results": {"notes": ["The bands have a gap of 4.00 eV, against a gap of 4.00 eV without spin–orbit coupling.", "Within 0.3 eV of their top, the valence bands have maxima at the zone-boundary point k = (0.5, 0, 0) (one valley), at the zone-boundary point k = (0.5, 0.5, 0) (one valley, 0.07 eV lower) and at the zone-boundary point k = (0.5, 0.5, 0) (one valley, shared by 2 bands, 0.26 eV lower). Here k is in the reciprocal axes of the conventional cell. Valleys with a barrier of under 15 meV between them count as one.", "The highest power factor is sought among the dopings of 10¹⁷ to 10²¹ per cm³ that give the coefficient the carriers' own sign, and leave the Fermi level within 0.5 eV of the gap. At 600 and 900 K it is still rising at one of those limits."]}, "run_times": {"this_property": ["r²SCAN+SOC single point with band energies, 3 runs (24 atoms, 48 k-points): from 9 s (bands at 56 k-points) to 47 s (bands at 179 k-points) on 16 vCPUs, summing to 73 s.", "BoltzTraP2, band interpolation and Boltzmann transport (24 atoms, 11 bands, 274 irreducible k-points): 5 s on 4 vCPUs (Intel Xeon).", "BoltzTraP2, band interpolation and search for valleys (24 atoms, 11 bands, 274 irreducible k-points): 3 s on 4 vCPUs (Intel Xeon).", "Together these used 20 vCPU-minutes."]}}